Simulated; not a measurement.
{"material": "amorphous SiO₂/largely crystalline HfO₂ with an oxide layer of 50% Gd and 50% Sc, at 3.6×10¹⁴ cations/cm²", "family": "thinner and thicker dipole layers between amorphous silica and largely crystalline hafnia", "design": {"dopant": "Gd", "codopant": "Sc", "share": 50, "cations": 4}, "added_cations_1e14_per_cm2": {"Gd": 1.81, "Sc": 1.81}, "method": "Learned potentials made this structure. NEP89 quenched the two films, and PET-MAD relaxed them, and then, with every mass set to 25 u, melted the middle of the stack at 5000 K, held it at 3200 K for 4.5 ps, cooled it to 1400 K in 9 ps and then to 100 K, and relaxed it. r²SCAN in VASP at 420 eV (PAW, Γ point, dipole correction) then relaxed it for up to 12 steps, towards 0.12 eV/Å. Atoms tagged 0 stayed where the potentials put them, and those tagged 2 moved as one body. A threshold shift is the vacuum step of a blank, which is the same stack with a layer of HfO₂, less this stack's. The learned potential is poor for open 4f shells, so it melted Y in place of Gd, and only the DFT relaxation tells the two apart. There Gd is trivalent, with its 4f electrons held in the core, so their levels are left out of the gap. Our DFT code has no PAW file of Eu, Gd or Yb with 4f in the core, so VASP calculated these cells. The undoped ones are our DFT code's. The blank's layer has as many cations as this one. What HSE06 adds to the blank is taken from a blank with eight. No cell was tested for whether bonds still join the silica to the hafnia.", "check_against_measurements": "At this dose the method failed its check. With La, Al and Y, mean shifts from the blank were 0.165 V off, where predicting no shift gives 0.166, though the three came out in the measured order. From the stack with no layer, which wasn't the check's zero, they were 0.05 V off. The measured values were interpolated or scaled from other doses, and the other elements and quantities are unchecked at this one. Measured with Gd alone, in other stacks: about −0.35 V from a cap of unknown dose, though +0.11 V without the gate's silicon overlayer (Caraveo-Frescas et al., Applied Physics Letters, 2012). Measured with Sc alone, in other stacks: −0.05 V for a whole film of its oxide, with fixed charge taken out (Adachi et al., ECS Transactions 11(4), 157, 2007).", "limits": "There is no silicon channel, gate metal or fixed charge, and the layer was put at the interface by hand. The potentials have no explicit long-range electrostatics. PET-MAD's energies favour large dipoles more than r²SCAN's do, so it probably exaggerates differences between layers. The slab's free faces can set its gap. The melt's height is fixed by an assumed volume for each oxide, which the added thickness mostly repeats.", "note": "This is one small glass. Its step scatters from glass to glass by 0.6 to 1.2 V, depending on the layer, so only the mean of many is a prediction. A state's shares are of its weight inside VASP's PAW spheres, and another division would give other shares.", "zero_of_the_shifts": "The blank only adds HfO₂ to HfO₂, which should shift nothing, yet its vacuum step lies 0.21 ± 0.05 V from that of the stack with no layer, for an unknown cause. So the zero of these shifts is unsure by about that much, and those from the blank were mostly more negative than the measured ones. This layer's mean shift is negative from the blank and positive from the stack with no layer, so the calculation doesn't show which way it moves a threshold.", "threshold_shift_of_all_cells_V": {"mean": -0.132, "standard_error": 0.083, "cells": 128, "mean_from_the_stack_with_no_layer": 0.081}, "r2SCAN": {"vacuum_step_hafnia_less_silica_eV": -1.456, "slab_gap_eV": 3.73, "highest_filled_state_shares": {"O": 0.95, "Si": 0.0, "Hf": 0.05, "Sc": 0.0, "Gd": 0.0}, "lowest_empty_state_shares": {"O": 0.15, "Si": 0.0, "Hf": 0.77, "Sc": 0.04, "Gd": 0.05}, "threshold_shift_V": -0.216, "largest_force_left_eV_per_angstrom": 0.147, "dopants": {"Gd": {"effective_coordination_number": 4.58, "oxygen_bond_angstrom": 2.264, "share_of_its_oxygens_on_Si": 0.33, "share_of_its_oxygens_on_Hf": 0.78}, "Sc": {"effective_coordination_number": 4.58, "oxygen_bond_angstrom": 2.04, "share_of_its_oxygens_on_Si": 0.3, "share_of_its_oxygens_on_Hf": 0.9}}, "Si_O_Si_bridges": 43, "oxygens_on_one_Si": 10, "O_O_bonds": 0}, "structure_from_the_learned_potentials": {"cell_angstrom": [10.5, 10.5, 28.0], "elements": "O Si O O O O O O O O O O O Si Si Si O O Si Si O O O O Si Si O Si Si O Si O Si O O O O Si O Si Si O O O Si O O O O O Si O O O O O O O Si O Si O Si O O Si Si Si Si O O O Hf O O Hf Hf O O O O O O O O O O O O Hf O O O Hf O Hf O O O O O O Hf O Hf O O Hf Hf Hf O O Hf O O O Hf Hf O O O O Hf O Hf Hf O Hf O Hf O Hf O O Hf Hf O O O Hf O O O Hf Sc Gd O Sc O O O Gd O O", "tags": "0110011100010000110011011111000110010011100000101001011000011110001100111112112222211121222111121121222111221121222211221121212211222112221112121111111111", "positions_angstrom": [[9.02, 7.674, 6.173], [8.169, 8.541, 12.251], [3.458, 5.257, 10.408], [6.569, 7.898, 8.783], [5.704, 0.952, 7.824], [2.851, 8.98, 12.926], [0.135, 3.617, 19.043], [2.364, 1.83, 9.817], [7.184, 9.766, 6.235], [5.627, 4.313, 5.607], [6.888, 3.154, 7.492], [1.373, 3.795, 11.42], [9.786, 10.264, 6.132], [10.114, 6.482, 6.511], [3.222, 9.884, 6.453], [6.782, 3.162, 5.863], [8.631, 7.43, 13.335], [8.031, 5.12, 14.518], [4.653, 4.762, 6.872], [9.652, 3.538, 6.147], [5.838, 6.096, 10.553], [10.411, 6.095, 14.992], [3.261, 10.345, 8.005], [5.861, 2.572, 9.867], [1.482, 2.127, 13.849], [2.498, 6.525, 10.001], [1.965, 9.888, 10.344], [9.205, 5.984, 13.837], [9.175, 4.836, 8.769], [6.327, 1.685, 5.373], [5.993, 0.391, 6.301], [6.981, 10.137, 10.151], [3.058, 9.175, 11.334], [0.166, 2.249, 6.006], [3.303, 5.57, 6.448], [9.952, 5.261, 12.601], [5.41, 5.811, 7.838], [2.508, 6.942, 6.865], [7.804, 2.85, 11.781], [6.241, 2.679, 11.438], [7.707, 8.838, 9.455], [2.224, 7.022, 8.458], [3.272, 8.268, 6.373], [9.987, 6.098, 8.103], [8.67, 9.215, 6.663], [1.891, 0.118, 5.832], [8.351, 8.008, 10.714], [4.352, 3.371, 7.709], [6.047, 1.162, 12.113], [10.084, 5.055, 5.701], [0.534, 0.724, 6.535], [9.764, 4.406, 10.172], [1.067, 7.062, 6.154], [4.455, 9.958, 11.057], [4.51, 6.201, 12.842], [8.748, 9.251, 8.285], [8.274, 3.358, 5.292], [9.363, 3.619, 7.731], [5.638, 2.512, 8.298], [5.268, 3.868, 11.958], [5.977, 10.178, 11.443], [3.293, 7.729, 10.684], [0.29, 4.972, 11.258], [4.597, 10.316, 5.733], [0.81, 0.624, 8.165], [6.348, 6.304, 9.038], [1.451, 2.207, 11.11], [4.729, 5.364, 11.488], [2.168, 0.381, 9.054], [7.698, 5.417, 9.033], [9.003, 9.902, 12.351], [1.055, 6.29, 10.718], [9.796, 5.717, 18.732], [5.317, 4.421, 16.866], [7.334, 8.556, 19.137], [2.026, 0.823, 22.276], [1.924, 9.978, 18.606], [7.186, 2.928, 19.058], [3.775, 7.221, 22.708], [3.775, 10.028, 22.648], [7.274, 10.03, 22.656], [7.277, 1.972, 22.706], [3.775, 4.779, 22.653], [7.251, 2.542, 16.611], [5.783, 0.451, 17.931], [0.974, 5.83, 17.62], [9.015, 4.826, 20.7], [10.368, 1.815, 13.792], [9.024, 7.547, 20.892], [9.024, 0.825, 22.278], [5.524, 10.074, 20.694], [4.934, 7.099, 17.648], [8.665, 0.657, 17.381], [5.593, 8.905, 18.302], [0.322, 8.766, 18.881], [2.026, 6.073, 22.28], [10.182, 2.757, 16.406], [3.874, 3.364, 19.025], [9.014, 10.074, 20.694], [6.558, 8.996, 12.464], [7.273, 4.781, 22.662], [5.524, 4.825, 20.699], [5.526, 0.824, 22.28], [2.348, 9.315, 16.704], [3.468, 0.412, 15.966], [2.374, 3.83, 16.95], [3.775, 1.969, 22.706], [0.276, 3.41, 21.18], [8.982, 1.36, 12.423], [8.966, 2.496, 18.156], [2.023, 4.821, 20.698], [4.935, 9.745, 15.243], [3.777, 8.659, 21.177], [2.026, 2.295, 20.888], [5.525, 7.546, 20.895], [2.023, 10.07, 20.693], [1.983, 2.683, 18.534], [6.653, 0.454, 15.921], [0.273, 10.029, 22.646], [0.276, 7.221, 22.706], [3.691, 9.004, 19.079], [9.217, 7.177, 17.573], [0.276, 8.658, 21.176], [1.611, 3.661, 14.316], [7.275, 3.415, 21.183], [8.846, 9.134, 17.862], [7.277, 7.223, 22.708], [3.776, 3.41, 21.18], [0.67, 1.127, 18.518], [3.773, 5.602, 17.249], [0.277, 1.97, 22.705], [9.024, 6.076, 22.283], [5.528, 2.297, 20.894], [4.948, 1.779, 15.974], [5.464, 2.466, 17.971], [5.526, 6.074, 22.284], [9.025, 2.298, 20.892], [0.274, 4.78, 22.651], [2.964, 6.522, 15.707], [0.74, 4.367, 15.913], [3.144, 1.111, 17.873], [2.025, 7.544, 20.89], [8.103, 0.785, 14.558], [7.275, 8.664, 21.18], [7.225, 4.456, 16.157], [4.132, 7.786, 14.147], [2.211, 1.69, 12.483], [9.844, 0.784, 15.582], [10.014, 9.366, 16.12], [1.877, 1.097, 15.035], [10.446, 1.609, 11.112], [0.828, 7.668, 16.35], [7.083, 9.117, 16.708], [8.719, 4.584, 17.57]]}, "structure_after_r2SCAN": {"cell_angstrom": [10.5, 10.5, 28.0], "elements": "O Si O O O O O O O O O O O Si Si Si O O Si Si O O O O Si Si O Si Si O Si O Si O O O O Si O Si Si O O O Si O O O O O Si O O O O O O O Si O Si O Si O O Si Si Si Si O O O Hf O O Hf Hf O O O O O O O O O O O O Hf O O O Hf O Hf O O O O O O Hf O Hf O O Hf Hf Hf O O Hf O O O Hf Hf O O O O Hf O Hf Hf O Hf O Hf O Hf O O Hf Hf O O O Hf O O O Hf Sc Gd O Sc O O O Gd O O", "tags": "0110011100010000110011011111000110010011100000101001011000011110001100111112112222211121222111121121222111221121222211221121212211222112221112121111111111", "positions_angstrom": [[9.02, 7.674, 6.173], [8.26, 8.791, 12.192], [3.498, 5.36, 10.441], [6.569, 7.898, 8.783], [5.704, 0.952, 7.824], [2.922, 9.064, 12.957], [0.509, 4.105, 18.856], [2.453, 1.868, 9.702], [7.184, 9.766, 6.235], [5.627, 4.313, 5.607], [6.888, 3.154, 7.492], [1.459, 3.912, 11.294], [9.786, 10.264, 6.132], [10.114, 6.482, 6.511], [3.222, 9.884, 6.453], [6.782, 3.162, 5.863], [8.914, 7.76, 13.239], [8.214, 5.565, 14.442], [4.653, 4.762, 6.872], [9.652, 3.538, 6.147], [5.879, 6.142, 10.561], [10.695, 6.483, 14.811], [3.261, 10.345, 8.005], [5.87, 2.625, 9.866], [1.787, 2.513, 13.68], [2.54, 6.614, 10.007], [1.963, 9.964, 10.392], [9.438, 6.308, 13.735], [9.175, 4.836, 8.769], [6.327, 1.685, 5.373], [5.993, 0.391, 6.301], [6.932, 10.195, 10.095], [3.085, 9.26, 11.356], [0.166, 2.249, 6.006], [3.303, 5.57, 6.448], [10.07, 5.39, 12.573], [5.41, 5.811, 7.838], [2.508, 6.942, 6.865], [7.834, 2.965, 11.747], [6.262, 2.776, 11.43], [7.675, 8.888, 9.432], [2.224, 7.022, 8.458], [3.272, 8.268, 6.373], [9.987, 6.098, 8.103], [8.67, 9.215, 6.663], [1.891, 0.118, 5.832], [8.388, 8.152, 10.702], [4.352, 3.371, 7.709], [6.049, 1.274, 12.112], [10.084, 5.055, 5.701], [0.534, 0.724, 6.535], [9.787, 4.473, 10.179], [1.067, 7.062, 6.154], [4.473, 10.053, 11.088], [4.596, 6.356, 12.836], [8.748, 9.251, 8.285], [8.274, 3.358, 5.292], [9.363, 3.619, 7.731], [5.638, 2.512, 8.298], [5.29, 3.955, 11.969], [6.0, 10.299, 11.43], [3.325, 7.839, 10.659], [0.353, 5.074, 11.206], [4.597, 10.316, 5.733], [0.81, 0.624, 8.165], [6.348, 6.304, 9.038], [1.587, 2.322, 10.998], [4.767, 5.458, 11.517], [2.168, 0.381, 9.054], [7.698, 5.417, 9.033], [8.971, 10.218, 12.232], [1.09, 6.413, 10.708], [10.161, 6.227, 18.532], [5.61, 4.823, 16.76], [7.676, 9.07, 18.917], [2.4, 1.382, 22.046], [2.328, 10.449, 18.389], [7.525, 3.437, 18.874], [4.149, 7.781, 22.478], [4.149, 10.588, 22.418], [7.648, 10.59, 22.426], [7.65, 2.531, 22.477], [4.149, 5.338, 22.424], [7.588, 2.994, 16.478], [6.171, 0.898, 17.745], [1.314, 6.274, 17.427], [9.389, 5.385, 20.47], [10.669, 2.249, 13.645], [9.398, 8.106, 20.662], [9.398, 1.384, 22.048], [5.898, 10.633, 20.465], [5.256, 7.556, 17.292], [9.051, 1.187, 17.27], [5.968, 9.338, 17.997], [0.698, 9.308, 18.723], [2.399, 6.633, 22.051], [10.545, 3.364, 16.245], [4.209, 3.926, 18.82], [9.388, 10.634, 20.464], [6.62, 9.133, 12.468], [7.647, 5.341, 22.432], [5.898, 5.385, 20.469], [5.9, 1.383, 22.05], [2.728, 9.78, 16.513], [3.833, 0.892, 15.803], [2.755, 4.258, 16.761], [4.149, 2.529, 22.476], [0.65, 3.969, 20.95], [9.158, 1.644, 12.417], [9.31, 3.034, 17.999], [2.397, 5.38, 20.468], [5.279, 10.179, 15.169], [4.151, 9.219, 20.947], [2.4, 2.854, 20.659], [5.899, 8.106, 20.665], [2.396, 10.629, 20.463], [2.332, 3.147, 18.338], [7.002, 0.934, 15.764], [0.647, 10.588, 22.416], [0.65, 7.781, 22.476], [4.098, 9.486, 18.857], [9.626, 7.718, 17.404], [0.65, 9.218, 20.946], [2.018, 4.055, 14.079], [7.649, 3.974, 20.953], [9.231, 9.674, 17.718], [7.651, 7.782, 22.479], [4.15, 3.97, 20.95], [1.08, 1.591, 18.219], [4.093, 5.978, 17.166], [0.651, 2.53, 22.475], [9.398, 6.635, 22.054], [5.902, 2.856, 20.664], [5.305, 2.235, 15.814], [5.797, 2.899, 17.824], [5.9, 6.634, 22.054], [9.399, 2.858, 20.662], [0.648, 5.339, 22.421], [3.193, 6.759, 15.576], [1.209, 4.859, 15.653], [3.576, 1.597, 17.734], [2.399, 8.103, 20.661], [8.482, 1.256, 14.443], [7.649, 9.223, 20.95], [7.518, 4.922, 16.105], [4.448, 8.039, 14.112], [2.455, 1.9, 12.345], [10.274, 1.333, 15.503], [10.4, 9.913, 16.008], [2.173, 1.559, 14.945], [10.59, 1.722, 11.047], [1.143, 8.136, 16.119], [7.508, 9.608, 16.499], [9.001, 5.109, 17.482]]}, "run_times": ["melt and quench of 2 cells with the learned potential PET-MAD, 64 runs (154 atoms): 2,725 to 5,747 s each on 4 vCPUs (AMD EPYC, Intel Xeon).", "r²SCAN relaxation in VASP, 128 runs (154 atoms): 889 to 4,118 s each on 16 vCPUs (AMD EPYC, Intel Xeon).", "HSE06 single point in VASP, 4 runs (154 atoms): 1,072 to 1,148 s each on 16 vCPUs (AMD EPYC, Intel Xeon)."]}